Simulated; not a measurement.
{"formula": "Al5C3N", "space_group": "P6_3mc", "property": "core-level shift in X-ray photoemission", "of": {"line": "Al 2p", "reference": "aluminium, in space group 225"}, "method": {"name": "r²SCAN without spin–orbit coupling, with a core electron taken out of one atom in a supercell of 162 atoms, and the valence electrons relaxed (ΔSCF). Our own script subtracts the reference crystal's result", "program": "VASP 6.6.1, with our DFT code and pydefect 0.10.1 for a charged supercell's images", "known_error": "In our tests on 31 lines of mostly covalent crystals with a gap and no oxygen or halogen, it missed the measured shifts by 0.3 eV on average, usually too high, and by about 0.9 in diamond, AlN and ZnS, while in ionic oxides most shifts were about 1 eV too high."}, "notes": ["The hole leaves the supercell charged. The screening part includes a correction of +0.19 eV for its periodic images, with the electrons' permittivity of 6.3 to 6.9 that our DFT code gives in r²SCAN.", "Counted from the valence band's top, as the known error's measurements of such crystals are too, a shift tells as much of that top as of the atom's charge. Counted from the Fermi level, as most spectra are, the line would lie higher by up to that top's real distance from the conduction band. The top is r²SCAN's, whose error differs between kinds of state, so a small shift between two crystals with unlike tops may be the functional's.", "The sites of Al are numbered as the structure lists them, and a value without a site is the mean over its atoms.", "A positive shift is a higher binding energy than the reference's. The initial-state part is from the level's depth in the ground state, and the screening part is positive where the hole is screened less well than in the reference. Satellites, vibrations and surfaces are left out.", "The level's depth is from the crystal's own cell, and the screening part from two runs of the supercell with the same settings, with the hole and without. There the hole's atom is a species of its own, and the others may have softer PAW files.", "The reference was calculated at its measured structure.", "The remaining notes are on the crystal's structure and ground state.", "A real form can lie above another if it is made at high pressure or temperature. DFT can also misrank two forms, as r²SCAN puts rutile above anatase, and hcp Co above bcc.", "The gap in r²SCAN is typically 20 to 30% too narrow, by our tests."], "caution": "The crystal's structure or ground state is in some doubt; see the notes after the results.", "values": {"binding_energy_from_the_valence_band_top_eV": 72.88, "binding_energy_shift_eV": 0.18, "initial_state_part_eV": -1.11, "screening_part_eV": 1.29, "binding_energy_from_the_valence_band_top_by_site_eV": {"Al1": 71.65, "Al2": 73.52, "Al3": 71.61, "Al4": 73.94, "Al5": 73.69}, "binding_energy_shift_by_site_eV": {"Al1": -1.05, "Al2": 0.81, "Al3": -1.09, "Al4": 1.24, "Al5": 0.99}, "initial_state_part_by_site_eV": {"Al1": -2.34, "Al2": -0.63, "Al3": -2.41, "Al4": 0.0, "Al5": -0.17}, "screening_part_by_site_eV": {"Al1": 1.29, "Al2": 1.45, "Al3": 1.32, "Al4": 1.24, "Al5": 1.16}, "counted_from": "the valence band's top", "reference_counted_from": "the Fermi level"}, "structure": {"cell": {"a": 3.289, "c": 21.682}, "sites": [["Al", "2a", 0, 0, 0], ["Al", "2a", 0, 0, 0.1883], ["Al", "2b", "1/3", "2/3", 0.0846], ["Al", "2b", "1/3", "2/3", 0.3028], ["Al", "2b", "1/3", "2/3", 0.8946], ["C", "2a", 0, 0, 0.0985], ["C", "2a", 0, 0, 0.3455], ["C", "2b", "1/3", "2/3", 0.9817], ["N", "2b", "1/3", "2/3", 0.218]], "relaxed_in": "r²SCAN", "starting_structure": "a measured one from the Crystallography Open Database"}, "ground_state": {"method": "r²SCAN", "program": "our DFT code", "energy_above_hull_meV_per_atom": 55, "magnetic_order": "none"}, "notes_on_the_results": {"notes": ["The remaining notes are on the crystal's structure and ground state.", "Another structure of this formula, one from the Materials Project in space group P6_3/mmc, lies 9 meV per atom below the crystal."]}, "run_times": {"this_property": ["Our DFT code, r²SCAN DFPT permittivity and Born charges with their ground state (18 atoms, 162 k-points, further k-points of its own for the field's response): 23 s on 16 vCPUs (AMD EPYC).", "pydefect, image-charge correction: 2 s on 4 vCPUs (AMD EPYC).", "Its runs, timed or not, include those on its reference."]}}